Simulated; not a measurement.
{"formula": "MgHf2Cu6", "space_group": "P6/mmm", "property": "Bader charges", "method": {"name": "r²SCAN, with Bader's analysis of the density", "program": "our DFT code", "known_error": "In our tests on over 100 crystals, our DFT code's and VASP's mean charges of an element differed by 0.01 e in the median, and by about 0.3 e at most, in perchlorates, where our DFT code's match a calculation with all the electrons."}, "notes": ["A Bader charge is not an oxidation state: in a salt it's usually smaller, and in an alloy it also counts how the atoms share the space.", "Our own script averages the atoms' charges, and gives any maximum of the density on a bond between two like atoms of a non-metal or metalloid to those atoms.", "Electrons between the atoms, as in an electride, count as an atom's unless the density has a maximum there.", "The values leave out spin–orbit coupling."], "structure": {"cell": {"a": 7.313, "c": 2.865}, "sites": [["Mg", "1a", 0, 0, 0], ["Hf", "2c", "1/3", "2/3", 0], ["Cu", "6k", 0.3315, 0, 0.5]], "relaxed_in": "r²SCAN", "starting_structure": "a calculated one from the Alexandria database"}, "values": {"mean_charges_e": {"Mg": 1.58, "Hf": 1.39, "Cu": -0.73}, "mean_basin_volumes_Å3": {"Mg": 5.8, "Hf": 14.2, "Cu": 16.4}}, "ground_state": {"method": "r²SCAN", "program": "our DFT code", "energy_above_hull_meV_per_atom": 103, "magnetic_order": "none"}, "run_times": {"this_property": ["Our DFT code, r²SCAN single point with Bader charges (9 atoms, 833 k-points): 57 s on 4 vCPUs (Intel Xeon)."]}}